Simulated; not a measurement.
{"formula": "Cu6Hg3As4S12", "space_group": "R3", "property": "point defect", "of": {"defect": "S vacancy", "site": ["S", "9b", 0.11, 0.3448, 0.7197]}, "method": {"name": "HSE06 supercell at one k-point, with the atoms held where r²SCAN left them after a search in PBEsol, and corrected for its size", "program": "VASP 6.6.1, with our DFT code for the band gap and the permittivities, and pydefect 0.10.1 for the correction", "known_error": "Seven anion vacancies' levels were 0.5 eV from measured ones on average."}, "notes": ["Only the nearest neighbours are listed, so longer bonds may be left out.", "The remaining notes are on the crystal's structure and ground state.", "r²SCAN puts Cu's and Ag's filled d levels too high, so such a compound's gap is typically 0.6 to 1.1 eV too narrow, and can close."], "caution": "Some of these results are doubtful; see the notes after them.", "structure": {"cell": {"a": 13.78, "c": 9.332}, "sites": [["Cu", "9b", 0.0347, 0.5964, 0], ["Cu", "9b", 0.0515, 0.1551, 0.6728], ["Hg", "9b", 0.109, 0.3638, 0.9971], ["As", "3a", 0, 0, 0.3093], ["As", "9b", 0.1698, 0.1164, 0.9906], ["S", "9b", 0.0386, 0.6099, 0.754], ["S", "9b", 0.0588, 0.1665, 0.4266], ["S", "9b", 0.11, 0.3448, 0.7197], ["S", "9b", 0.1933, 0.1295, 0.7486]], "relaxed_in": "r²SCAN", "starting_structure": "a measured one from the Crystallography Open Database"}, "values": {"host_band_gap_eV": 1.25}, "ground_state": {"method": "r²SCAN", "program": "our DFT code", "energy_above_hull_meV_per_atom": 29, "magnetic_order": "none"}, "notes_on_the_results": {"notes": ["Charges from +2 to −4 were calculated, in a supercell of 50 atoms whose images lie 10.1 Å apart. There, at one mean-value k-point, away from Γ, VASP relaxed 24 defect structures with PBEsol, and then, with r²SCAN, the best at each charge that the defect held. A relaxation stops, often at its first step in the second functional, once it is predicted to gain under 4 meV more in the first or 8 meV in the second, and that gain is counted. One that runs out of steps may have up to 50 meV left. The size correction (after Kumagai and Oba) uses a static permittivity of 15.3 to 15.5 by axis, from our DFT code's perturbation theory with r²SCAN. That functional gives this crystal a direct gap of only 0.53 eV, so the permittivity is a rough one, from a coarse k-mesh that avoids the points of high symmetry. Of three sites it is on the one that is lowest at a charge of +2, by 0.17 and 0.53 eV in PBEsol. Its other charges were started only there, and on another site its levels may differ. Of the four sites that S has, only three were calculated.", "VASP then ran HSE06 on five of the defect's structures and on the perfect cell, with the atoms held. Those are the states that were stable in r²SCAN or might become so, and the hybrid hasn't tested any other charge. The valence-band top is the perfect cell's highest level, moved by r²SCAN's step from its k-point to the true top, and the gap of 1.2 eV is HSE06's by our DFT code. These values leave out spin–orbit coupling, which hardly changes the ground state's gap.", "As the Fermi level rises through the gap, the defect's charge seems to go from 0 to −2. (0/−2) isn't settled: at a charge of −1, the search for a trapped hole found only one that has at most a quarter of its orbital on any one atom, and whose depth this method can't give. Whatever that state's energy, the charges 0 and −2 cross 0.73 eV above the valence-band top and 0.52 eV below the conduction-band bottom. The charge of 0 may not be stable at all, since the state at a charge of −1 may lie lower. No positive state was found to be stable in the gap (though the crossing (+2/0) lies only 0.15 eV inside the valence band).", "Counting from the valence-band top, the study from r²SCAN's energies, in the same gap, has (0/−2) unsettled at 0.23 eV. Not all of that study's levels are settled.", "At a charge of 0, one Hg atom nearby moves 1.3 Å towards the site, and then has 1 Hg at 2.68 Å, 2 S at 2.68 to 2.90 Å, 1 Cu at 3.02 Å and 1 As at 3.26 Å. At a charge of −2, one Hg atom nearby moves 1.3 Å towards the site, and then has 2 S at 2.64 to 2.97 Å, 1 Hg at 2.69 Å and 1 Cu at 3.04 Å, while one other Hg atom moves 0.7 Å towards the site."]}, "run_times": {"this_property": ["Our DFT code, HSE06 single point with band energies (25 atoms, 28 k-points, bands at 2 k-points): 4.8 min on 16 vCPUs (AMD EPYC).", "Our DFT code, r²SCAN single point with band energies (25 atoms, 54 k-points, bands at 4 k-points): 15 s on 16 vCPUs (AMD EPYC).", "Our DFT code, r²SCAN DFPT permittivity and Born charges with their ground state (25 atoms, 3×3×3 k-mesh): 11 min on 16 vCPUs (AMD EPYC).", "Our DFT code, r²SCAN DFPT Γ-point phonons with their ground state (25 atoms, 3×3×3 k-mesh): 2.9 min on 16 vCPUs (AMD EPYC).", "pydefect, finite-size charge corrections, 34 runs: 2 to 4 s each on 4 vCPUs, summing to 74 s.", "Its runs, timed or not, include those on the perfect crystal, and the semilocal search for the defect's structures."]}}